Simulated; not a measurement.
{"step": "HCHO* → CH2* + O*", "face": "Al₃Sc(111)", "about": "Part of a network of reactions for the thermal atomic layer deposition of Al3Sc on itself. The slab was cut from the crystal at rev-vdW-DF2's lattice (a = 4.094 Å), and is 7.3 Å thick, with its lowest 50% of atoms held and Al and Sc outermost. In rev-vdW-DF2 it had the lowest surface energy of 9 endings of 5 low-index faces that aren't polar, each in its smallest cell, at chemical potentials midway between those of the film's equilibria with its two neighbouring solids. In rev-vdW-DF2's tests of this slab with Cl, CO and an adatom, a finer k-mesh than the energies' moved an energy of adsorption by up to 0.03 eV (2.3%), a wider cell (where the site was the same) by 0.04 eV (2.8%), and more held layers by 0.11 eV (7.6%), where the percentages are of those energies' mean size.", "method": "Plane-wave PAW DFT in our DFT code. rev-vdW-DF2 made the structures and vibrations, from starts that learned potentials proposed, and r²SCAN+rVV10, optB88-vdW and RPBE are single points on those structures. optB88-vdW is close kin to rev-vdW-DF2, so their agreement shows little, and RPBE has no dispersion, so it binds large fragments too weakly. A star marks what is adsorbed. Each fragment is alone in its cell on a clean face, where a film that grows is crowded and rough. Energies are electronic, with no zero-point energy unless they say so. The slab is Al48Sc16, with its lowest 32 atoms held, in a cell of 1.16 nm² by 22.5 Å, with a dipole correction. Its k-mesh is 2×2 shifted for structures and 3×3 shifted for energies, which are extrapolated from a Gaussian smearing of 0.2 eV. Each energy had a search for lower electronic states. rev-vdW-DF2's also tested for a magnet, and the other methods have spin only where it found one. Wavenumbers are with the slab held still, so by the reduced mass the stretch of a bond to one of its atoms is too low, by up to about half where that atom is much the lighter. Reactants and products are each at their lowest found, and apart, from runs that aren't among those timed here. Free molecules and solids were relaxed in rev-vdW-DF2 too, in cells and meshes of their own, and each method has one cutoff for them and the slab. Atoms count as bonded within 1.22 times the sum of their covalent radii plus 0.1 Å, and hollows of different stacking aren't told apart.", "search": "The learned potential PET-MAD began 18 scans and 40 guesses with the bonds half made, and refined the lowest, which it also tried at 24 other places. Another learned potential climbed from 32 copies of the lowest tops. DFT tried 2 of the lowest paths, and a lower one may exist. Moves between sites and conformers are taken to be faster than the step. One calculator jumped between all these structures, which is the likely cause of any warning on its trajectory's energy.", "known_errors": ["Against 15 barriers of small molecules on Ru, Rh, Ir and NiAl, derived from measurements (three are those of functionals that match molecular beams, one of them RPBE), the mean absolute error was 0.41 eV (46% of the mean size) in rev-vdW-DF2, 0.50 (55%) in r²SCAN+rVV10, 0.35 (39%) in optB88-vdW and 0.16 (18%) in RPBE. On average rev-vdW-DF2 put the 7 from the gas 0.56 eV (77%) too low, the 5 splittings on the surface 0.29 eV (31%) too low and the 3 recombinations 0.28 eV (22%) too high. In rev-vdW-DF2, 29 differences between them of over 0.2 eV (0.87 on average) were 58% off, and 86% had the right sign. So rev-vdW-DF2 missed our pass mark (0.2 eV and 25%, with differences under 50% off and 85% right in sign). RPBE met it. Trends between faces are barely tested. No measured case had a halogen, a precursor or a large ligand, or was on Mo or a silicide.", "A random 162 steps were searched again on PET-MAD alone, about three times as hard and from another seed. In rev-vdW-DF2 its top was over 0.1 eV lower (about 14% of a typical barrier) in 24, and that much higher in 11. Only 10 of the lower ones were converged saddles that lead to the products, and those were at most 0.5 eV lower.", "As a test of the program alone, VASP made r²SCAN+rVV10 single points on the same structures for 1099 steps of smaller fragments without spin. Its barriers differed from our DFT code's by a mean 0.004 eV (0.6% of their mean size), and by at most 0.03."], "outcome": "The top is a saddle that was converged on DFT's forces, with a negative curvature along its mode. DFT relaxations from its two sides gave the structures before and after it. Those could stop at 0.05 eV/Å, so either may be a shelf and no true minimum.", "top_above_the_reactants_eV": {"rev-vdW-DF2": 0.66, "r²SCAN+rVV10": 0.75, "optB88-vdW": 0.62, "RPBE": 0.73, "range": "0.13 eV, 19% of their mean size (0.13 eV without RPBE)"}, "top_above_the_free_molecule_eV": {"rev-vdW-DF2": -1.54, "r²SCAN+rVV10": -1.66, "optB88-vdW": -1.62, "RPBE": -0.7, "range": "0.96 eV, 70% of their mean size (0.12 eV without RPBE)", "signs": "agree"}, "reaction_energy_eV": {"rev-vdW-DF2": -1.94, "r²SCAN+rVV10": -2.07, "optB88-vdW": -2.02, "RPBE": -1.83, "range": "0.24 eV, 12% of their mean size (0.13 eV without RPBE)", "signs": "agree"}, "rates": {"about": "By transition-state theory, at kT/h over the highest in free energy of the top and the two sides, with no tunnelling, diffusion or count of equivalent paths. Where two fragments meet, a constant is per site, and is to be multiplied by both coverages. The adsorbate's atoms vibrate harmonically on a rigid slab, with imaginary modes and those under 50 cm⁻¹ raised to that, which understates the entropy of what is loosely bound.", "°C": [200, 300, 400], "forward": {"rev-vdW-DF2_zero_point_change_to_the_top_eV": -0.08, "rev-vdW-DF2_prefactor_over_the_top_at_300_°C_per_s": "1.4e+13", "log10_rate_constant_per_s": {"rev-vdW-DF2": [7.0, 8.1, 8.9], "r²SCAN+rVV10": [5.9, 7.3, 8.2], "optB88-vdW": [7.3, 8.4, 9.2], "RPBE": [6.2, 7.5, 8.4], "range": [1.4, 1.1, 1.0], "range_without_RPBE": [1.4, 1.1, 1.0]}}, "backward": {"rev-vdW-DF2_zero_point_change_to_the_top_eV": -0.03, "rev-vdW-DF2_prefactor_over_the_top_at_300_°C_per_s": "2.4e+13", "log10_rate_constant_per_s": {"rev-vdW-DF2": [-14.0, -9.2, -5.8], "r²SCAN+rVV10": [-16.4, -11.1, -7.4], "optB88-vdW": [-14.5, -9.6, -6.1], "RPBE": [-13.6, -8.8, -5.5], "range": [2.8, 2.3, 1.9], "range_without_RPBE": [2.4, 1.9, 1.6]}}, "from_the_gas": {"about": "Of an ideal gas that is trapped at every collision, and then either leaves or takes this step, on 15 sites a nm².", "collisions_per_site_and_s_at_10_Pa": [15000.0, 13000.0, 12000.0], "log10_chance_per_collision": {"rev-vdW-DF2": [0.0, 0.0, 0.0], "r²SCAN+rVV10": [0.0, 0.0, 0.0], "optB88-vdW": [0.0, 0.0, 0.0], "RPBE": [0.0, 0.0, 0.0], "range": [0.0, 0.0, 0.0], "range_without_RPBE": [0.0, 0.0, 0.0]}}}, "in_rev-vdW-DF2": {"apart": {"HCHO*": "C to 1 Al and 1 Sc; O to 1 Al and 1 Sc", "CH2*": "C to 2 Al and 1 Sc; H to 1 Sc", "O*": "O to 2 Al and 1 Sc"}, "along_the_path": {"before": {"eV_against_the_top_on_the_structures_mesh": -0.66, "parting_C1–O4_Å": 1.46, "bonded": "C to 1 Al and 1 Sc; O to 1 Al and 1 Sc"}, "top": {"eV_against_the_top_on_the_structures_mesh": 0.0, "parting_C1–O4_Å": 1.88, "bonded": "C to 1 Al and 1 Sc; O to 2 Al and 1 Sc"}, "after": {"eV_against_the_top_on_the_structures_mesh": -1.82, "parting_C1–O4_Å": 2.65, "bonded": "C to 2 Al and 1 Sc; O to 2 Al and 1 Sc"}}, "at_the_top": {"bonds_to_the_slab_Å": {"C1–Al(s)": [2.12], "C1–Sc(s)": [2.32], "O4–Al(s)": [1.86, 2.1], "O4–Sc(s)": [2.11]}, "own_bonds_Å": {"C1–H2": 1.11, "C1–H3": 1.1}, "bader_charge_e": -1.94, "bader_charges_e": {"C1": -0.65, "H2": 0.03, "H3": 0.08, "O4": -1.4}, "work_function_eV": {"clean": 4.43, "with_it": 4.21}, "d_band_centre_of_the_bonded_atoms_when_clean_eV": 1.95, "largest_move_of_a_slab_atom_Å": 0.19, "wavenumbers_cm-1": "571i 159 182 349 385 427 510 786 933 1330 2880 3050", "structure_Å": "C1 0.00 0.00 1.55; H2 0.23 -0.92 2.13; H3 -0.30 0.78 2.25; O4 -1.72 -0.46 0.96; Sc(s) -0.30 -1.54 -0.16; Al(s) 1.16 0.96 0.06; Al(s) -3.20 -1.62 0.02; Al(s) -1.92 1.05 -0.09"}}, "notes": ["No barrier was sought between the gas and its adsorbed state."], "run_times": ["a search for a fragment's poses with the learned potential PET-MAD (68 atoms): 120 s on 16 vCPUs (AMD EPYC).", "a search for a step's saddles with the learned potential PET-MAD (68 atoms): 358 s on 16 vCPUs (AMD EPYC).", "rev-vdW-DF2 search for a saddle and its ends in our DFT code, with the learned potential PET-MAD choosing the steps (68 atoms): 309 s on 16 vCPUs (AMD EPYC).", "rev-vdW-DF2 relaxation of a slab in our DFT code (64 atoms): 17 s on 16 vCPUs (AMD EPYC).", "rev-vdW-DF2 single point on a slab in our DFT code, with a search for lower electronic states, 3 runs (64 to 68 atoms): 12 to 178 s each on 16 vCPUs (AMD EPYC).", "r²SCAN+rVV10 single point on a slab in our DFT code, with a search for lower electronic states, 2 runs (64 to 68 atoms): 69 to 159 s each on 16 vCPUs (AMD EPYC, Intel Xeon).", "optB88-vdW single point on a slab in our DFT code, with a search for lower electronic states, 2 runs (64 to 68 atoms): 21 to 29 s each on 16 vCPUs (AMD EPYC).", "RPBE single point on a slab in our DFT code, with a search for lower electronic states, 2 runs (64 to 68 atoms): 25 to 77 s each on 16 vCPUs (AMD EPYC, Intel Xeon).", "searches for saddles and their ends with a learned potential, and not DFT (68 atoms): 13 s on one shared H100.", "rev-vdW-DF2 force constants of an adsorbate by finite differences in our DFT code (68 atoms): 193 s on 16 vCPUs (AMD EPYC)."]}